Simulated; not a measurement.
{"formula": "LuBiO3", "space_group": "R-3", "property": "electric field gradients and quadrupole couplings", "method": {"name": "r²SCAN", "program": "dft", "known_error": "In our tests on 74 crystals, 83 quadrupole couplings of various elements lay typically 10% from the measured ones, and within 25% four times in five, though small ones can be far off."}, "notes": ["The gradients are for atoms at rest. Vzz is the tensor's principal value of largest size. A coupling is the size of eQVzz/h, for the isotope's tabulated quadrupole moment Q (Stone, IAEA, INDC(NDS)-0833, 2021, and for Bi arXiv:2503.19488). The gradients are calculated with harder PAW data than usual, which can change the gradients at elements other than Bi by about a tenth.", "Spin–orbit coupling is left out, which can move the gradients at and beside Lu and Bi. In our tests it moved some heavy elements' by next to nothing, and Bi's in Bi₂Se₃ by over half.", "The remaining notes are on the crystal's structure and ground state.", "With spin–orbit coupling a gap in r²SCAN is usually too narrow, so it needn't be nearer the real one than the gap without."], "caution": "The crystal's structure or ground state is in some doubt; see the notes after the results.", "structure": {"cell": {"a": 5.924, "c": 14.685}, "sites": [["Lu", "6c", 0, 0, 0.1412], ["Bi", "6c", 0, 0, 0.359], ["O", "18f", 0.0459, 0.2942, 0.7478]], "relaxed_in": "r²SCAN", "starting_structure": "a calculated one from the Materials Project"}, "values": {"sites": {"Lu": {"Vzz_1e21_V_per_m2": 6.09, "asymmetry": 0.0, "isotope": "175Lu", "quadrupole_coupling_size_MHz": 514, "highest_NQR_line_MHz": 110}, "Bi": {"Vzz_1e21_V_per_m2": -31.8, "asymmetry": 0.0, "Vzz_axis": "along c", "isotope": "209Bi", "quadrupole_coupling_size_MHz": 325, "highest_NQR_line_MHz": 54.1}, "O": {"Vzz_1e21_V_per_m2": 3.87, "asymmetry": 0.74, "isotope": "17O", "quadrupole_coupling_size_MHz": 2.4, "highest_NQR_line_MHz": 0.662}}}, "ground_state": {"method": "r²SCAN", "program": "dft", "energy_above_hull_meV_per_atom": 69, "magnetic_order": "none"}, "notes_on_the_results": {"notes": ["By Löwdin's projections, Bi's p orbital along the axis of Vzz holds 0.61 electrons, and the two across it 0.53 each on average. These counts move charge from anions to cations, so they compare only between sites with like neighbours, and to about 0.03 electron. In our tests an imbalance of under 0.2 electron followed the gradient poorly.", "The remaining notes are on the crystal's structure and ground state.", "Another structure of this formula, one built by analogy in space group C2/c, lies 38 meV per atom below the crystal.", "Without spin–orbit coupling, a wide gap in r²SCAN of an oxide of Bi is typically within about 10% of the measured edge of absorption."]}, "run_times": {"this_property": ["r²SCAN single point with electric field gradients (10 atoms, 320 k-points, 800 eV cutoff): 27 s on 4 vCPUs (AMD EPYC).", "r²SCAN single point (10 atoms, 320 k-points): 17 s on 4 vCPUs (AMD EPYC).", "Together these used 2.9 vCPU-minutes."]}}